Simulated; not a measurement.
{"molecule": "Pd(allyl)F", "what": "The cross section and rate for the ionisation of (allyl)fluoropalladium by electrons, with its polarisability, in the gas", "formula": "C3H5FPd", "ligands": {"allyl": "allyl"}, "about": "Each species is calculated as one molecule in vacuum, in its lowest form found. Molecules are chosen to fill series, and some have never been made.", "series": ["The ions of PdFX, in the gas", "The ions of Pd(allyl)X, in the gas", "The ions of Pd(allyl)₂₋ₙFₙ, in the gas"], "method": {"structure": "The lowest form found of the neutral, a singlet, from starts that the learned potential OrbMol-v2 proposed. It was relaxed in ωB97X-D3(BJ), in PySCF.", "cross_section": "The binary-encounter-Bethe (BEB) model of Kim and Rudd (Phys. Rev. A 50, 3954), a formula with no fitted constant, on the binding and kinetic energies of Hartree–Fock orbitals from PySCF 2.15.1. Those are in def2-TZVP. The level with the largest share (71%) of the orbital that ωB97X-D3(BJ)'s ion lacks is moved to ωB97M-V's vertical ionisation energy, as is any that lies above that, and the others keep Hartree–Fock's energies, which are often too deep. The rates depend strongly on those levels, so they're rougher than the peak. It's the total over all the ions that a collision gives, but leaves out excitation followed by autoionisation. Orbitals of like energies are listed together. Atoms beyond Ne have that basis uncontracted, and SBKJC core potentials, after Huo and Kim (Chem. Phys. Lett. 319, 576). Ionisation from those cores is left out.", "on_G₀W₀'s_levels": "The same sum, on ωB97X-D3(BJ)'s orbitals in that basis, with their binding energies from PySCF's G₀W₀ (density-fitted, by analytic continuation), and with no level moved. Each estimates a band of the photoelectron spectrum, without spin–orbit coupling, though beyond about 20 eV a real band often breaks up into satellites. Levels that DFT puts deeper than 40 eV only keep DFT's energies, and are marked so. A level's make-up is Löwdin's, in the free atoms' orbitals.", "dipole_and_polarisability": "ωB97M-V without its VV10 term, in PySCF, with all electrons in x2c-TZVPPall and diffuse functions. The polarisability is the electronic part alone, from the dipole in small static fields."}, "checks_against_measurements": ["On 1 measured peak cross section of a transition metal's compound, BEB on Hartree–Fock's levels is off by 0.30 Å² (2.0%), but that is too few to judge. BEB on G₀W₀'s levels is off by 9.7%.", "The rates, and the cross sections away from the peak, aren't checked.", "On 23 measured first photoelectron bands of transition metals' compounds (mostly closed shells), G₀W₀ is off by a mean of 0.25 eV (2.6%) and at most 0.7 eV, which passes the limit of 5% that was set beforehand. Their deeper levels aren't checked.", "On 16 measured polarisabilities (of hydrides, halides, three metallocenes and OsO4), ωB97M-V is off by a mean of 0.31 Å³ (3.6%), which passes the limit of 6% that was set beforehand, as do its trends. It had no case like this one, so this counts as unchecked."], "vertical_ionisation_energy_eV": {"ωB97M-V": 9.12, "PBE0-D3(BJ)": 9.06, "r²SCAN-D4": 9.01, "B2GP-PLYP-D3(BJ)": 9.37, "CCSD(T)": 9.39}, "Hartree–Fock_orbitals_[binding_eV,kinetic_eV,electrons]": [[10.5, 63.7, 2, "moved to the ionisation energy"], [11.5, 63.3, 2], [11.9, 84.8, 2], [12.5, 73.5, 2], [12.8, 81.2, 2], [13.2, 53.8, 2], [14.1, 74.0, 2], [14.4, 75.6, 2], [15.0, 66.2, 2], [15.7, 34.8, 2], [16.6, 40.2, 2], [17.5, 33.0, 2], [19.4, 30.8, 2], [22.2, 33.5, 2], [26.2, 38.8, 2], [30.9, 40.4, 2], [38.0, 105.2, 2], [69.8, 70.4, 6], [109.3, 44.8, 2], [307.1, 435.9, 6], [711.1, 1013.4, 2]], "BEB_cross_section_Å²": {"10 eV": 0.0888, "12 eV": 0.333, "15 eV": 1.28, "20 eV": 3.66, "30 eV": 7.58, "50 eV": 11.3, "70 eV": 12.5, "100 eV": 12.7, "200 eV": 10.7, "500 eV": 6.68, "1000 eV": 4.15}, "its_peak": {"eV": 89, "Å²": 12.7}, "BEB_rate_coefficient_for_Maxwellian_electrons_m³_per_s": {"kT = 2 eV": {"value": 2.3e-16, "with_the_methods'_highest_and_lowest_ionisation_energies": [2.1e-16, 2.4e-16]}, "kT = 3 eV": {"value": 1.9e-15, "with_the_methods'_highest_and_lowest_ionisation_energies": [1.8e-15, 2e-15]}, "kT = 5 eV": {"value": 1.3e-14, "with_the_methods'_highest_and_lowest_ionisation_energies": [1.3e-14, 1.4e-14]}, "kT = 10 eV": {"value": 7.6e-14, "with_the_methods'_highest_and_lowest_ionisation_energies": [7.5e-14, 7.6e-14]}}, "on_G₀W₀'s_levels": {"G₀W₀_levels_[binding_eV,kinetic_eV,electrons,make-up]": [[9.3, 73.6, 2, "56% Pd 4d, 23% F 2p"], [9.7, 87.9, 2, "49% Pd 4d, 45% F 2p"], [10.3, 77.6, 2, "49% F 2p, 34% Pd 4d"], [10.4, 81.5, 2, "90% Pd 4d"], [11.0, 69.1, 2, "54% Pd 4d, 24% C 2p"], [12.0, 65.1, 2, "39% F 2p, 33% Pd 4d"], [12.1, 75.7, 2, "52% F 2p, 44% Pd 4d"], [12.5, 52.1, 2, "48% C 2p, 28% Pd 4d"], [13.3, 59.0, 2, "34% F 2p, 33% C 2p"], [14.6, 36.7, 2, "59% C 2p, 29% H 1s"], [15.2, 36.1, 2, "55% C 2p, 24% H 1s"], [16.1, 32.9, 2, "68% C 2p, 23% H 1s"], [17.8, 30.1, 2, "60% C 2p, 26% H 1s"], [20.0, 34.1, 2, "35% C 2p, 31% H 1s"], [23.1, 39.9, 2, "49% C 2s, 23% H 1s"], [26.7, 41.3, 2, "65% C 2s"], [32.3, 106.4, 2, "95% F 2s"], [61.1, 70.9, 6, "99% Pd 4p", "DFT's"], [96.4, 45.4, 2, "98% Pd 4s", "DFT's"], [281.1, 435.5, 6, "99% C 1s", "DFT's"], [670.2, 1012.9, 2, "100% F 1s", "DFT's"]], "BEB_cross_section_Å²": {"10 eV": 0.0811, "12 eV": 0.692, "15 eV": 2.29, "20 eV": 5.33, "30 eV": 9.87, "50 eV": 13.9, "70 eV": 15.0, "100 eV": 15.0, "200 eV": 12.6, "500 eV": 7.72, "1000 eV": 4.77}, "its_peak": {"eV": 84, "Å²": 15.2}, "BEB_rate_coefficient_for_Maxwellian_electrons_m³_per_s": {"kT = 2 eV": 3.9e-16, "kT = 3 eV": 3.1e-15, "kT = 5 eV": 2e-14, "kT = 10 eV": 1e-13}, "agreement": "Its first level, at 9.27 eV, is 1% above ωB97M-V's vertical ionisation energy without its spin–orbit shift. Its peak is 19% above that on Hartree–Fock's levels, and its rate at kT = 3 eV is 61% above theirs."}, "in_ωB97M-V": {"dipole_moment_D": 5.99, "mean_polarisability_Å³": 9.68}, "atoms_in_ωB97X-D3(BJ)_Å": "Pd 0.000 0.000 0.000; C -0.768 1.083 1.645; C -1.501 1.356 0.485; C -0.737 1.804 -0.629; H -1.230 0.526 2.453; H 0.081 1.703 1.919; H -2.509 0.976 0.354; H -1.181 1.799 -1.618; H 0.073 2.513 -0.482; F 1.076 -1.038 -1.239", "run_times": ["ωB97X-D3(BJ) relaxations of a neutral species, with its vibrations, and its single points in four functionals and with spin–orbit coupling, and its ions at that structure, its Hartree–Fock orbitals and its dipole in small fields, in PySCF (10 atoms): 1,016 s on 4 vCPUs (AMD EPYC).", "ωB97X-D3(BJ) single points of a neutral and its cation, with the neutral's Hartree–Fock orbitals and G0W0 levels, in PySCF (10 atoms): 60 s on 4 vCPUs (AMD EPYC)."]}